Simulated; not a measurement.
{"formula": "K2CaCdP2", "space_group": "Ibam", "property": "band gap under pressure", "method": {"name": "r²SCAN+rVV10, from cells of slightly less and more volume with the shape and atoms relaxed, at 0 K", "program": "dft", "known_error": "In our tests of r²SCAN on nine mostly stiff crystals without moments, the gap's dE/d ln V was on average 1.0 eV from the measured one and its dE/dP 7 meV per GPa, though a soft crystal's error per GPa can be many times that."}, "notes": ["The remaining notes are on the crystal's structure and ground state.", "The gap in r²SCAN+rVV10 is typically 20 to 30% too narrow, by our tests."], "values": {"gap_slope_with_pressure_meV_per_GPa": 149, "gap_slope_with_log_volume_eV": -4.54, "least_direct_gap_slope_with_log_volume_eV": -3.91, "hydrostatic_bulk_modulus_GPa": 30.4}, "structure": {"cell": {"a": 6.646, "b": 14.976, "c": 6.719}, "sites": [["K", "8j", 0.2195, 0.3176, 0], ["Ca", "4a", 0, 0, 0.25], ["Cd", "4b", 0.5, 0, 0.25], ["P", "8j", 0.2371, 0.5977, 0]], "relaxed_in": "r²SCAN+rVV10", "starting_structure": "a calculated one from the Alexandria database"}, "ground_state": {"method": "r²SCAN+rVV10", "program": "dft", "energy_above_hull_meV_per_atom": 0, "band_gap_eV": 1.55, "magnetic_order": "none"}, "notes_on_the_results": {"notes": ["With 2% less and more volume (steps of 0.02 in ln V), and the shape and atoms relaxed, the pressure changes by +0.64 and −0.58 GPa, which is a bulk modulus of 30.4 GPa. Each 1% of volume changes a by 0.33%, b by 0.31% and c by 0.36%.", "The r²SCAN+rVV10 gap changes by +91 meV when squeezed and by −91 meV when stretched, so dE/d ln V is −4.54 eV and dE/dP is 149.4 meV per GPa.", "The least direct gap changes by +79 meV when squeezed and by −78 meV when stretched, so its dE/d ln V is −3.91 eV and its dE/dP is 128.7 meV per GPa."]}, "run_times": {"this_property": ["r²SCAN+rVV10 relaxation in a fixed cell, 8 runs (12 atoms, 120 k-points): from 7 s (1 step) to 38 s (2 steps) on 16 vCPUs (Intel Xeon), summing to 1.9 min.", "r²SCAN+rVV10 single point with band energies, 3 runs (12 atoms, 32 k-points, bands at 39 k-points): 8 to 11 s each on 16 vCPUs (Intel Xeon), summing to 29 s.", "Together these used 38 vCPU-minutes."]}}